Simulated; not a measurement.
{"formula": "CaIrTeO6", "space_group": "P-31c", "property": "dielectric response", "method": {"name": "r²SCAN finite displacements for the vibrations and the Born charges, by forces and Berry phases, and HSE06 perturbation theory for the electronic permittivity, at 0 K, in its magnetic order and averaged over that order's domains", "program": "dft", "known_error": "In our tests of this method on magnetic insulators in which HSE06 gave a value, most of them with a U, the electronic permittivity was typically 5% from the measured one (12 crystals, whose mean errors reached 10%), and the static one typically 7% (15, many measured at room temperature, whose mean errors reached 21%), but no tested crystal had a moment on a 4d or 5d metal."}, "notes": ["Perturbation theory here doesn't take r²SCAN with spin, so the electronic permittivity is HSE06's, on the same structure.", "The indices and the reflectance, at normal incidence, hold well below the gap and above the vibrations, and the polarisability is by Clausius and Mossotti's relation. A single permittivity is a mean over directions, and the single index and the reflectance follow from the mean electronic permittivity. The principal indices are listed lowest first, and the birefringence is their spread.", "Tensors have x along a and y in the plane of a and b, and a Born tensor is that of the atom at its site's listed position, with a row for each direction of the field.", "The listed frequencies are harmonic, at Γ and transverse, with each degenerate set given once. Stability away from Γ wasn't calculated.", "The values leave out spin–orbit coupling.", "The remaining notes are on the crystal's structure and ground state.", "The magnetic orders were compared without spin–orbit coupling, which is strong on Ir, and can change which is lowest.", "r²SCAN can choose the wrong magnetic order, or give one to a crystal that really has none."], "caution": "Some of these results are doubtful; see the notes after them.", "values": {"static_permittivity": 9.94, "electronic_permittivity": 4.3, "ionic_permittivity": 5.64, "refractive_index": 2.07, "principal_refractive_indices": [1.75, 2.218, 2.218], "birefringence": 0.468, "reflectance_below_the_gap": 0.122, "electronic_polarisability_Å3_per_formula_unit": 14.7, "static_permittivity_tensor": [[11.5, 0, 0], [0, 11.5, 0], [0, 0, 6.88]], "electronic_permittivity_tensor": [[4.92, 0, 0], [0, 4.92, 0], [0, 0, 3.06]], "born_charges_e": [{"site": "Ca", "mean": 2.79, "tensor": [[2.55, 0.08, 0], [-0.08, 2.55, 0], [0, 0, 3.26]]}, {"site": "Ir", "mean": 3.32, "tensor": [[4.05, 0, 0], [0, 4.05, 0], [0, 0, 1.86]]}, {"site": "Te", "mean": 4.72, "tensor": [[5.79, 0, 0], [0, 5.79, 0], [0, 0, 2.56]]}, {"site": "O", "mean": -1.8, "tensor": [[-2.66, -0.57, 0.48], [0.07, -1.47, -0.37], [0.41, -0.37, -1.28]]}], "infrared_active_frequencies_cm-1": [162, 177, 195, 199, 220, 276, 298, 302, 486, 528, 558, 578, 607, 658], "permittivity_that_each_adds": [0.33, 0.03, 1.12, 0.49, 0.16, 0.16, 0.16, 0.73, 2.04, 0.0, 0.01, 0.09, 0.29, 0.03], "other_optical_frequencies_cm-1": [64, 90, 167, 242, 267, 273, 299, 304, 318, 322, 492, 521, 562, 562, 565, 580, 662, 675, 677, 688], "highest_polar_longitudinal_frequency_cm-1": 696}, "structure": {"cell": {"a": 5.228, "c": 9.957}, "sites": [["Ca", "2b", 0, 0, 0], ["Ir", "2c", "1/3", "2/3", 0.25], ["Te", "2d", "2/3", "1/3", 0.25], ["O", "12i", 0.0069, 0.3674, 0.6434]], "relaxed_in": "r²SCAN", "starting_structure": "a calculated one from the Alexandria database"}, "ground_state": {"method": "r²SCAN", "program": "dft", "energy_above_hull_meV_per_atom": 33, "magnetic_order": "antiferromagnetic", "kind_of_order_is_decided_in_this_method": false}, "notes_on_the_results": {"notes": ["Of the 5.64 that the ions add to the mean permittivity, 2.04 comes from the vibration at 486 cm⁻¹ (kinetic energy 89% O), 1.12 from that at 195 cm⁻¹ (90% Ca) and 0.73 from that at 302 cm⁻¹ (89% O). The lowest vibration that adds 0.1 or more is at 162 cm⁻¹ (41% Ir, 38% Te and 14% Ca), and adds 0.33. The polar vibrations' mean frequency, weighted by what each adds and taken over inverse squares, is 265 cm⁻¹.", "The lowest optical vibration's kinetic energy is 48% Ir, 30% Te and 21% O, and the highest one's 84% O.", "Where the gap without exact exchange is narrow or closed, as it is here, HSE06's electronic permittivity can be far off.", "The structure's symmetry forbids piezoelectricity.", "For comparison, the crystal was relaxed again and calculated wholly in PBEsol, with a U of 2.5 eV on Ir. Its volume there is 0.4% smaller. Its gap on the k-mesh is then 0.60 eV. That gives a mean electronic permittivity of 6.20 and a static one of 12.0, with the lowest vibration at 62 cm⁻¹. That relaxation, and any run in PBEsol with phonons or Berry phases, count in this record's times, but not in its values.", "The remaining notes are on the crystal's structure and ground state.", "The magnetic order is undecided, since the lowest states are too close to rank with confidence.", "The gap depends on the order: in r²SCAN and on the same k-points, another state, with a net moment of 1.0 μB per formula unit, has a gap that is 0.12 eV narrower.", "A distortion to a lower symmetry strains the crystal by up to 1.3% and shifts atoms by up to 0.05 Å, which is averaged out in the structure that is given.", "Without a U, the gap in r²SCAN of a compound with moments on an open d shell can be several times too narrow."]}, "run_times": {"this_property": ["r²SCAN finite-difference Γ-point phonons with their ground state (18 atoms, 180 k-points, spin-polarised): 22 min on 16 vCPUs (AMD EPYC).", "r²SCAN single point with Berry-phase polarisation, 30 runs (18 atoms, 196 k-points, spin-polarised): 22 to 47 s each on 16 vCPUs (AMD EPYC), summing to 18 min.", "HSE06 single point (18 atoms, 32 k-points, spin-polarised): 52 s on 16 vCPUs (AMD EPYC).", "HSE06 DFPT permittivity and Born charges with their ground state (18 atoms, 32 k-points, further k-points of its own for the field's response, spin-polarised): 7.3 min on 32 vCPUs (AMD EPYC).", "PBEsol+U single point, 4 runs (18 atoms, spin-polarised): from 12 s (24 k-points, light settings) to 22 s (42 k-points) on 4 vCPUs (AMD EPYC), summing to 66 s.", "PBEsol+U single point (18 atoms, 192 k-points, spin-polarised): 23 s on 16 vCPUs (AMD EPYC).", "PBEsol+U search for the lowest filling of the orbitals, 2 runs (18 atoms, 12 k-points, spin-polarised, light settings): 9 to 34 s each on 4 vCPUs (AMD EPYC).", "PBEsol+U relaxation, 2 runs (18 atoms, spin-polarised): 27 s (180 k-points, 2 steps) and 39 s (108 k-points, 9 steps) on 16 vCPUs (AMD EPYC).", "PBEsol+U single point with band energies, 2 runs (18 atoms, 180 k-points, spin-polarised): 23 s (bands at 43 k-points) and 37 s (bands at 146 k-points) on 16 vCPUs (AMD EPYC).", "PBEsol+U DFPT Γ-point phonons, permittivity and Born charges with their ground state (18 atoms, 180 k-points, further k-points of its own for the field's response, spin-polarised): 6.0 min on 16 vCPUs (AMD EPYC).", "Together these used 17 vCPU-hours."]}}